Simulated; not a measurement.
{"formula": "Hf2B3", "space_group": "Cmcm", "property": "relaxed structure and formation energy", "method": {"name": "r²SCAN", "program": "dft", "known_error": "On alloys and other crystals with few anions or none in our tests, it missed measured formation enthalpies by 0.05 eV per atom and volumes by 1.5% on average. Its competing phases and elements may have used one too. Put on one zero, their energies agreed within 0.13 meV per atom in nine of ten, but about one magnetic run in fifty ended in another state."}, "notes": ["A learned potential took the relaxation's first steps, and DFT finished it. No distortion of lower symmetry was looked for, except any that an order of spins or orbitals brings, so the crystal may be unstable against one.", "The values with spin–orbit coupling rest on a further run, with no atom moved. All the others leave it out.", "The hull is built from a list of measured and predicted phases of these elements, in the same method. Most of those were relaxed by a learned potential and then loosely by DFT, which in a few left the potential's cell as it was.", "In our tests the cohesive energies of 22 transition metals missed by 0.4 eV per atom on average, and a compound carries its elements' errors in proportion.", "The states at the Fermi level are averaged over about 0.1 eV.", "A label such as Hf1 counts that element's sites, in the structure's order.", "The formation energy is relative to hcp Hf and α-rhombohedral B.", "Our list of phases has no other structure of this formula, so none was compared."], "structure": {"cell": {"a": 3.479, "b": 20.104, "c": 3.168}, "sites": [["Hf", "4c", 0, 0.0678, 0.25], ["Hf", "4c", 0, 0.7976, 0.25], ["B", "4c", 0, 0.3868, 0.25], ["B", "4c", 0, 0.4774, 0.25], ["B", "4c", 0, 0.6601, 0.25]], "relaxed_in": "r²SCAN", "before_relaxation": {"source": "a calculated one, made by putting other elements into a structure from the Materials Project or the Crystallography Open Database and relaxing it with the learned potential PET-OMat", "space_group": "Cmcm", "cell": {"a": 3.486, "b": 20.144, "c": 3.174}, "sites": [["Hf", "4c", 0, 0.0678, 0.25], ["Hf", "4c", 0, 0.7983, 0.25], ["B", "4c", 0, 0.3866, 0.25], ["B", "4c", 0, 0.4775, 0.25], ["B", "4c", 0, 0.66, 0.25]]}}, "values": {"formation_energy_eV_per_atom": -0.956, "energy_above_hull_meV_per_atom": 7, "cohesive_energy_eV_per_atom": 7.21, "band_gap_eV": 0.0, "states_at_fermi_level_per_eV_per_atom": 0.23, "unenhanced_sommerfeld_coefficient_mJ_per_K2_per_mol_of_atoms": 0.55, "density_g_per_cm3": 11.67, "volume_Å3_per_atom": 11.08, "magnetic_order": "none", "formation_energy_with_spin_orbit_eV_per_atom": -0.957, "band_gap_with_spin_orbit_eV": 0.0, "states_at_fermi_level_with_spin_orbit_per_eV_per_atom": 0.23, "dimensions_of_bonding": 3, "is_polar": false, "nearest_neighbours_Å": {"B–B": 1.82, "Hf–B": 2.5}, "neighbours": {"Hf1": "12 B (2 at 2.51, 8 at 2.52 and 2 at 2.54 Å) and 8 Hf at 3.14 to 3.48 Å", "Hf2": "7 B (6 at 2.50 and 1 at 2.77 Å) and 10 Hf at 3.03 to 3.48 Å", "B1": "3 B (1 at 1.82 and 2 at 1.84 Å) and 6 Hf (2 at 2.50 and 4 at 2.52 Å)", "B2": "3 B (1 at 1.82 and 2 at 1.83 Å) and 6 Hf (2 at 2.51 and 4 at 2.52 Å)", "B3": "2 B at 1.84 Å (119° apart) and 7 Hf (4 at 2.50, 2 at 2.54 and 1 at 2.77 Å)"}, "lowest_mixture_of_other_formulas": [{"formula": "HfB2", "space_group": "P6/mmm", "share_of_atoms": 0.9, "formation_energy_eV_per_atom": -1.07, "structure_is_from": "the Materials Project"}, {"formula": "Hf", "share_of_atoms": 0.1}], "energy_above_that_mixture_meV_per_atom": 7}, "notes_on_the_results": {"notes": ["The relaxed crystal is itself among the listed phases, one from Alexandria.", "No lower state came from starting with parallel spins."]}, "run_times": {"relaxation_and_ground_state": ["The learned potential PET-MAD, first guess at the structure, which DFT may not use (10 atoms): 14 s on 4 vCPUs (AMD EPYC).", "r²SCAN single point, 5 runs (10 atoms): from 8 s (288 k-points, light settings) to 16 s (832 k-points) on 4 vCPUs (AMD EPYC), summing to 58 s.", "r²SCAN relaxation, 2 runs (10 atoms, 5 steps): 9 s (336 k-points) and 9 s (832 k-points) on 16 vCPUs (AMD EPYC).", "r²SCAN single point with band energies (10 atoms, 384 k-points, bands at 345 k-points): 11 s on 16 vCPUs (AMD EPYC).", "r²SCAN single point with density of states (10 atoms, 243 k-points, 1,944-point k-mesh for the density of states): 7 s on 16 vCPUs (AMD EPYC).", "r²SCAN+SOC single point with density of states (10 atoms, 243 k-points, 1,944-point k-mesh for the density of states): 30 s on 16 vCPUs (AMD EPYC).", "Together these used 22 vCPU-minutes."]}}